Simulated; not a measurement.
{"material": "amorphous Si₅₈H₁₇N₁₅O₁₀ at 2.235 g/cm³", "nominal_atomic_percent": {"H": 17.0, "N": 15.0, "O": 10.0, "Si": 58.0}, "how_its_cells_were_made": "Learned potentials (NEPs) cooled 6 melts of about 113 atoms (starting temperature 3000 to 3400 K) at 6.6 to 7.5 K/ps, at the stated density. Of several coolings of each, the amorphous one of lowest energy was annealed by the learned potential PET-MAD. The amorphous ones were 6 from NEP89. VASP, in r²SCAN+rVV10 without spin, then relaxed each glass's atoms at 0 K. Springs hindered gas molecules from forming while it was hot, and O from bonding to C or H. The density is an input. So fast a quench leaves far more dangling bonds than a real film has, and the composition may really crystallise or unmix.", "cell": "Number 6 of 6. One cell's values scatter about the glass's.", "atoms_in_the_cell": {"H": 20, "N": 16, "O": 12, "Si": 66}, "structure": {"method": "A learned potential's quench, last relaxed in r²SCAN+rVV10 by our DFT code.", "cubic_cell_side_angstrom": 11.938, "positions_angstrom": {"H": [[3.91, 2.41, 7.93], [7.83, 8.37, 10.38], [3.15, 6.73, 1.16], [8.81, 10.86, 3.33], [9.32, 10.5, 0.53], [9.3, 6.74, 5.17], [5.65, 6.79, 1.21], [9.08, 5.05, 11.58], [6.72, 9.59, 7.24], [6.83, 10.5, 10.75], [6.55, 11.84, 7.59], [3.99, 11.42, 5.3], [5.3, 1.09, 10.33], [2.25, 4.91, 10.0], [8.67, 2.04, 5.83], [7.24, 2.32, 10.72], [4.65, 6.07, 5.0], [4.43, 3.26, 5.59], [10.97, 4.98, 4.8], [6.27, 8.0, 8.45]], "N": [[6.82, 0.24, 2.6], [4.58, 8.57, 6.43], [4.6, 8.72, 3.54], [8.24, 7.1, 0.9], [4.96, 10.33, 8.91], [8.8, 9.17, 5.96], [6.62, 10.19, 4.79], [9.52, 1.36, 8.22], [9.15, 8.42, 3.19], [9.16, 9.51, 0.44], [6.81, 7.45, 4.91], [4.92, 0.38, 10.96], [10.84, 5.69, 1.38], [7.4, 11.9, 7.01], [6.89, 9.41, 2.14], [10.18, 7.34, 10.98]], "O": [[6.51, 5.1, 3.58], [6.56, 6.12, 10.86], [6.51, 4.86, 6.15], [7.14, 4.72, 1.04], [8.49, 4.84, 7.77], [7.29, 2.77, 2.68], [4.92, 3.79, 1.9], [2.82, 4.17, 0.43], [6.0, 4.7, 8.71], [4.12, 6.09, 9.93], [5.09, 3.94, 11.07], [7.06, 2.61, 7.6]], "Si": [[9.63, 6.27, 0.27], [5.18, 9.48, 2.06], [10.05, 10.07, 9.04], [11.25, 3.96, 1.17], [5.36, 10.67, 10.6], [1.52, 4.29, 6.96], [6.45, 4.09, 2.35], [11.54, 0.93, 10.73], [10.26, 0.0, 5.23], [7.35, 10.68, 3.27], [2.9, 8.37, 3.78], [8.5, 7.93, 4.77], [7.97, 1.45, 2.0], [1.81, 1.5, 4.91], [5.0, 8.71, 8.17], [11.7, 0.47, 1.1], [2.27, 6.62, 2.37], [8.32, 8.62, 1.67], [11.84, 6.75, 2.42], [1.37, 8.04, 10.37], [10.27, 9.12, 6.88], [0.44, 9.77, 9.03], [11.36, 3.31, 6.26], [5.45, 5.2, 10.12], [5.06, 11.91, 2.32], [9.2, 8.76, 10.79], [7.02, 4.23, 7.55], [11.09, 4.46, 9.59], [1.37, 3.96, 9.28], [1.66, 11.22, 10.35], [4.13, 9.12, 11.91], [3.38, 11.03, 8.64], [3.66, 7.68, 9.9], [3.32, 11.9, 4.04], [0.3, 5.69, 4.43], [5.62, 8.75, 4.95], [1.76, 1.88, 10.33], [10.11, 4.86, 7.52], [2.97, 3.46, 5.35], [1.89, 1.36, 0.74], [10.37, 2.98, 11.19], [8.37, 1.65, 11.43], [1.63, 3.55, 1.46], [4.27, 3.4, 0.44], [11.64, 10.02, 5.06], [10.42, 2.03, 2.36], [7.53, 10.35, 6.26], [0.23, 10.26, 1.82], [1.28, 0.54, 7.03], [9.58, 0.38, 9.65], [11.41, 6.76, 9.9], [1.77, 10.13, 7.17], [11.47, 1.83, 4.4], [10.87, 8.78, 3.14], [6.84, 6.24, 0.53], [1.19, 6.57, 6.46], [1.63, 10.3, 3.67], [11.1, 7.02, 7.56], [1.77, 9.6, 0.15], [10.95, 1.18, 7.15], [8.18, 1.49, 7.11], [4.21, 1.05, 0.47], [6.12, 5.87, 4.95], [2.84, 8.32, 6.09], [3.01, 1.32, 8.44], [2.12, 4.56, 3.5]]}}, "density": {"method": "It's an input.", "g_per_cm3": 2.23}, "pressure": {"method": "The static pressure at that density, in r²SCAN+rVV10 by our DFT code.", "known_error": "It was within 1.5 GPa of VASP's in 19 films. It depends on the quench, and isn't a prediction of a deposited film's stress.", "gpa": 0.5}, "thermal_conductivity": {"method": "Calculated by the harmonic theory of Allen and Feldman, in r²SCAN+rVV10 without spin, by our plane-wave PAW DFT code. That relaxed the cell's atoms again at its volume, to 0.003 eV/Å, and found its force constants by perturbation theory, at 500 eV and the k-point (¼, ¼, ¼). They were interpolated to 4×4×4 wavevectors. The long-ranged forces of the Born charges are left out in this cell, where the filled and empty levels at that k-point, which may be a defect's, lie within 0.5 eV, and the levels there are smeared by 0.05 eV. A mode's diffusivity sums its couplings to the others by the heat flux, and we gave that sum's delta function a Gaussian's standard deviation of 1.2 meV, which is four spacings of the lower half of the modes. The modes have Bose–Einstein statistics, and the structure is frozen at every temperature. Anharmonicity, the long free paths of sound waves, any electrons' heat and a film's interfaces are left out.", "known_error": "It failed its check, and can read far too low. For 17 films of silicon nitride, silicon and carbon at room temperature, it gave a median 0.7 of the measured value, and 0.4 to 1.0 for eight in ten. It told them apart no better than one constant does. Hydrogenated silicon came out at a third of the measured value, and a bulk diamond-like carbon at under a tenth. Three carbon films read 0.8 to 1.5 at room temperature, and 0.4 to 0.9 at 100 K.", "at_300_k_w_per_m_k": 0.676, "along_x_y_and_z_at_300_k_w_per_m_k": [0.604, 0.711, 0.714], "by_temperature_w_per_m_k": {"100 K": 0.384, "150 K": 0.516, "200 K": 0.595, "250 K": 0.644, "300 K": 0.676, "400 K": 0.714, "500 K": 0.734, "600 K": 0.745}}, "run_times": ["r²SCAN+rVV10 relaxation, perturbation theory and Allen–Feldman sums in our DFT code (114 atoms): 763 s on 16 vCPUs (AMD EPYC)."]}